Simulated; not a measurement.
{"formula": "PdAuZn4", "space_group": "C2/m", "property": "plasma frequency and Fermi velocity", "method": {"name": "r²SCAN", "program": "The DFT code and BoltzTraP2 26.3.1", "known_error": "In our tests on 28 metals, its plasma frequencies missed the measured ones by 13% in the median and were mostly too high, most of all in the magnets Fe and FeSn, at 1.7 and 2.6 times the measured."}, "notes": ["BoltzTraP2 interpolated the bands from 4730 irreducible k-points. The sums over the Fermi surface are at 300 K, without spin–orbit coupling. The plasma frequency is Drude's, unscreened. All electrons are taken to have one mean free path λ, which isn't calculated. Correlations that make electrons heavier are left out."], "values": {"plasma_frequency_eV": 8.06, "rms_fermi_velocity_1e5_m_per_s": 11.8, "resistivity_times_mean_free_path_1e-16_ohm_m2": 9.11, "lowest_plasma_frequency_eV": 7.69, "highest_plasma_frequency_eV": 8.31, "resistivity_times_mean_free_path_along_best_axis_1e-16_ohm_m2": 8.51, "resistivity_times_mean_free_path_along_worst_axis_1e-16_ohm_m2": 9.87}, "structure": {"cell": {"a": 8.988, "b": 3.426, "c": 6.003, "beta": 109.48}, "sites": [["Pd", "2a", 0, 0, 0], ["Au", "2c", 0, 0, 0.5], ["Zn", "4i", 0.3318, 0, 0.6765], ["Zn", "4i", 0.3328, 0, 0.1569]], "relaxed_in": "r²SCAN", "starting_structure": "a calculated one from the Alexandria database"}, "ground_state": {"method": "r²SCAN", "program": "dft", "energy_above_hull_meV_per_atom": 31, "magnetic_order": "none"}, "notes_on_the_results": {"notes": ["The plasma frequency is 8.31 eV at 3° from the normal to the ab plane, 8.19 along b and 7.69 at 3° from a, with a root mean square of 8.06. On their own k-mesh, these sums have 0.26 states per eV and atom at the Fermi level.", "The resistivity times λ is 8.51 × 10⁻¹⁶ Ω m² at 7° from the normal to the ab plane, 9.04 along b and 9.87 at 7° from a, with a harmonic mean of 9.11."]}, "run_times": {"this_property": ["r²SCAN single point with band energies, 8 runs (6 atoms, 576 k-points): from 9 s (bands at 262 k-points) to 19 s (bands at 2,365 k-points) on 16 vCPUs (AMD EPYC), summing to 1.7 min.", "BoltzTraP2, band interpolation and Boltzmann transport, 3 runs (6 atoms, 4 bands): from 7 s (262 irreducible k-points) to 12 s (1,690 irreducible k-points) on 4 vCPUs (AMD EPYC), summing to 26 s.", "BoltzTraP2, band interpolation and Boltzmann transport (6 atoms, 4 bands, 4,730 irreducible k-points): 51 s on 32 vCPUs (Intel Xeon).", "Together these used 56 vCPU-minutes."]}}